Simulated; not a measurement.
{"formula": "V2Co3Zn2", "space_group": "R-3m", "property": "relaxed structure and formation energy", "method": {"name": "r²SCAN", "program": "dft", "known_error": "On magnetic metals in our tests, it missed measured formation enthalpies by 0.08 eV per atom and volumes by 2% on average. Its competing phases and elements may have used any of our builds. Put on one zero, their energies agreed within 0.13 meV per atom in nine of ten, but about one magnetic run in fifty ended in another state."}, "notes": ["A learned potential took the relaxation's first steps, and DFT finished it. No distortion of lower symmetry was looked for, except any that an order of spins or orbitals brings, so the crystal may be unstable against one.", "The hull is built from a list of measured and predicted phases of these elements, in the same method. Most of those were relaxed by a learned potential and then loosely by DFT, which in a few left the potential's cell as it was.", "In our tests the cohesive energies of 22 transition metals missed by 0.4 eV per atom on average, and a compound carries its elements' errors in proportion.", "The states at the Fermi level are averaged over about 0.1 eV.", "A label such as Co1 counts that element's sites, in the structure's order.", "The formation energy is relative to bcc V, ferromagnetic fcc Co (lower in r²SCAN than its usual form) and hcp Zn.", "Our list of phases has no other structure of this formula, so none was compared.", "r²SCAN puts the magnetic metals Cr, Fe and Co too low in energy beside many of their compounds, so one that has been made can seem unstable, most of all where that element is among its competing phases. In our tests, the formation energies of CoSb, Co₂P, Zr₂Co, HfCo₂, FeGe, FeSi and Cr₃Si lay about 0.1 to 0.2 eV per atom above measured ones, but those of Pt's alloys with Cr or Fe (CrPt₃, FePt, FePt₃ and Fe₃Pt) lay about as far below.", "r²SCAN can give a metal moments that are too large, or that the real one lacks, and can choose the wrong order."], "structure": {"cell": {"a": 4.015, "c": 18.821}, "sites": [["V", "6c", 0, 0, 0.385], ["Co", "3a", 0, 0, 0], ["Co", "6c", 0, 0, 0.2636], ["Zn", "6c", 0, 0, 0.1325]], "relaxed_in": "r²SCAN", "before_relaxation": {"source": "a calculated one from the Alexandria database", "space_group": "R-3m", "cell": {"a": 4.031, "c": 19.178}, "sites": [["V", "6c", 0, 0, 0.3848], ["Co", "3a", 0, 0, 0], ["Co", "6c", 0, 0, 0.2639], ["Zn", "6c", 0, 0, 0.1327]]}}, "values": {"formation_energy_eV_per_atom": -0.046, "energy_above_hull_meV_per_atom": 106, "cohesive_energy_eV_per_atom": 3.83, "band_gap_eV": 0.0, "states_at_fermi_level_per_eV_per_atom": 0.49, "unenhanced_sommerfeld_coefficient_mJ_per_K2_per_mol_of_atoms": 1.14, "density_g_per_cm3": 7.76, "volume_Å3_per_atom": 12.51, "magnetic_order": "antiferromagnetic", "kind_of_order_is_decided_in_this_method": true, "net_moment_μB_per_formula_unit": 0.0, "dimensions_of_bonding": 3, "is_polar": false, "nearest_neighbours_Å": {"V–Co": 2.29, "Co–Zn": 2.47}, "neighbours": {"V": "7 Co (1 at 2.29, 3 at 2.34 and 3 at 2.51 Å), 3 Zn at 2.77 Å and 3 V at 3.03 Å", "Co1": "2 Zn at 2.49 Å, 6 V at 2.51 Å and 6 Co at 2.66 Å", "Co2": "4 V (1 at 2.29 and 3 at 2.34 Å), 4 Zn (1 at 2.47 and 3 at 2.60 Å) and 3 Co at 2.66 Å", "Zn": "5 Co (1 at 2.47, 1 at 2.49 and 3 at 2.60 Å), 3 Zn at 2.65 Å and 3 V at 2.77 Å"}, "lowest_mixture_of_other_formulas": [{"formula": "VCo2Zn", "space_group": "Fm-3m", "share_of_atoms": 0.831, "formation_energy_eV_per_atom": -0.155, "structure_is_from": "the Materials Project"}, {"formula": "VZn2", "space_group": "I4/mmm", "share_of_atoms": 0.117, "formation_energy_eV_per_atom": -0.12, "structure_is_from": "Alexandria"}, {"formula": "V3Co", "space_group": "Pm-3n", "share_of_atoms": 0.052, "formation_energy_eV_per_atom": -0.16, "structure_is_from": "the Materials Project"}], "energy_above_that_mixture_meV_per_atom": 106}, "run_times": {"relaxation_and_ground_state": ["The learned potential PET-OMat, first guess at the structure, which DFT may not use (7 atoms): 7 s on 4 vCPUs (Intel Xeon).", "r²SCAN single point, 5 runs: from 7 s (7 atoms, 392 k-points, light settings) to 17 s (14 atoms, 196 k-points, spin-polarised, light settings) on 4 vCPUs (Intel Xeon), summing to 55 s.", "r²SCAN single point, 7 runs (spin-polarised): from 7 s (14 atoms, 196 k-points, light settings) to 37 s (28 atoms, 128 k-points, light settings) on 16 vCPUs, summing to 2.4 min.", "r²SCAN relaxation (7 atoms, 500 k-points, spin-polarised, 6 steps): 8 s on 16 vCPUs (AMD EPYC).", "r²SCAN single point with band energies (14 atoms, 675 k-points, bands at 140 k-points, spin-polarised): 40 s on 16 vCPUs (Intel Xeon).", "Together these used 55 vCPU-minutes."]}}